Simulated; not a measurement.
{"material": "amorphous Sn₇₃Ge₂₁Zr₆ oxide", "family": "amorphous oxide semiconductors", "design": {"base": "Sn", "second": "Zr", "second_percent": 6, "third": "Ge", "third_percent": 21, "fourth": null, "fourth_percent": 0}, "nominal_atomic_percent": {"Ge": 7.0, "O": 66.67, "Sn": 24.33, "Zr": 2.0}, "method": "One cell of this glass, which learned potentials quenched from the melt and DFT then relaxed. One cell's values scatter about the glass's. Springs kept the hot anions from pairing. So fast a quench leaves more disorder than a real glass has, and the composition may really crystallise or unmix. VASP then calculated the cells in r²SCAN+rVV10 at one k-point, without spin. A cell counts as relaxed if no force is over 0.15 eV/Å. A learned potential proposes how the ions follow a strain or a field, and directions in which it slides are pinned. That can leave one cell's modulus a fifth too high. The moduli are Voigt's averages, an upper bound. Neighbours are counted within 1.32 times the cation's usual distance to its three nearest anions, and their means are over the cations. The mean bond length averages each kind of bond's median. The formation energy is from the elements' crystals and molecules, whose runs had their own cutoff and k-meshes, with no correction. The electrons' responses are plain r²SCAN's. ε∞ is from our DFT code, by perturbation theory on a 3×3×3 mesh, with the cells as VASP had relaxed them. The ions' part of κ is VASP's, with Born charges from a finite field at one k-point. The spectrum is VASP's, of independent electrons on a 3×3×3 mesh, with the empty bands raised by HSE06's shift. Tauc's line is fitted where α is 30,000 to 200,000 per cm, and no gap is given where it ends well below the cells' lowest transitions. The index is at 633 nm, from our DFT code's ε∞, with that spectrum's dispersion.", "check_against_measurements": {"summary": "Against measurements on dense films and bulk glasses of oxides and oxynitrides, this method's mean error, and its root-mean-square error in a change, were: density 1% low and 5% (45 cases); Young's modulus 18% low and 21% (29 cases); index 1% high and 3% (34 cases); dielectric constant κ 3% low and 37% (76 cases); Tauc gap 13% low and 23% (31 cases, and 1 with no value). Over amorphous materials of all sorts, they were 1% high and 2% for 50 bond lengths, and 1% high and 13% for 53 coordination numbers. No formation energy or thermal conductivity was compared. Those cases had ε∞ from VASP's finite field at one k-point, so the index and κ with our DFT code's ε∞ haven't been compared with measurements.", "properties": {"density": {"bar": "met", "least_change_taken_as_resolved": "12%"}, "Young's modulus": {"bar": "missed, with an error in a change of 21% (23% among films), against a bar of 11% and 64% for predicting no change", "least_change_taken_as_resolved": "26%"}, "refractive index": {"bar": "missed, with an error in a change of 4.1% among films, against a bar of 3.5% and 19% for predicting no change", "least_change_taken_as_resolved": "7%"}, "dielectric constant κ": {"bar": "missed, with an error in a change of 37% (45% among films), against a bar of 15% and 90% for predicting no change", "least_change_taken_as_resolved": "57%"}, "mean bond length": {"bar": "missed, with an error in a change of 2.7% among films, against a bar of 2% and 22% for predicting no change", "least_change_taken_as_resolved": "4%"}, "mean coordination number": {"bar": "missed, with an error in a change of 13% (15% among films), against a bar of 10% and 69% for predicting no change", "least_change_taken_as_resolved": "17%"}}}, "atoms_in_the_cell": {"Ge": 7, "O": 66, "Sn": 24, "Zr": 2}, "density_g_per_cm3": 5.816, "youngs_modulus_gpa": 93.892, "mean_coordination": 5.515, "mean_bond_length_angstrom": 2.014, "formation_energy_ev_per_atom": -1.805, "static_dielectric_constant": 12.612, "refractive_index": 2.031, "bulk_modulus_gpa": 82.797, "shear_modulus_gpa": 35.809, "electronic_dielectric_constant": 3.959, "hse06_gap_between_levels_at_gamma_ev": 2.934, "failures": [], "structure_from_the_learned_potential": {"cubic_cell_side_angstrom": 10.957, "positions_angstrom": {"Ge": [[5.725, 1.882, 3.286], [1.767, 3.722, 5.625], [4.375, 8.44, 3.183], [2.652, 8.381, 7.971], [7.323, 7.493, 10.28], [6.758, 4.383, 3.659], [3.476, 0.094, 1.803]], "O": [[9.376, 4.538, 3.629], [0.311, 7.329, 3.483], [10.597, 7.658, 8.449], [10.949, 0.038, 5.989], [5.624, 0.827, 4.661], [6.765, 6.39, 0.592], [9.732, 3.083, 1.059], [7.302, 2.822, 4.254], [1.644, 9.559, 8.979], [8.818, 6.803, 2.266], [8.637, 8.365, 4.274], [9.346, 9.149, 6.568], [8.366, 10.451, 2.876], [5.728, 7.783, 9.548], [10.827, 5.248, 0.304], [0.166, 10.19, 3.661], [1.639, 8.575, 6.56], [2.57, 3.564, 7.132], [6.818, 1.517, 2.019], [5.118, 2.8, 0.198], [9.967, 1.574, 3.472], [4.565, 8.916, 4.916], [10.263, 3.555, 8.998], [7.124, 2.339, 8.423], [3.909, 0.488, 0.049], [6.51, 10.588, 9.537], [2.648, 0.59, 6.223], [5.954, 10.904, 6.959], [4.054, 5.095, 1.026], [8.972, 6.695, 10.516], [4.678, 9.776, 2.051], [8.412, 3.381, 6.532], [1.846, 10.395, 1.191], [7.691, 4.15, 10.426], [4.385, 2.123, 8.759], [6.798, 8.014, 6.684], [7.057, 5.766, 4.619], [2.863, 6.771, 8.497], [7.914, 1.25, 10.802], [1.197, 1.511, 9.916], [7.797, 5.847, 8.258], [1.887, 7.102, 0.045], [7.691, 8.94, 0.484], [4.147, 1.693, 2.402], [8.069, 8.661, 8.95], [5.083, 3.665, 3.452], [2.026, 2.623, 1.087], [4.075, 6.648, 3.999], [5.422, 3.035, 6.231], [2.63, 8.106, 2.73], [2.445, 2.758, 4.248], [9.659, 6.201, 6.066], [9.975, 0.124, 0.641], [10.874, 8.746, 0.52], [1.45, 5.413, 5.4], [1.845, 4.975, 2.566], [2.77, 10.849, 3.541], [4.774, 4.944, 9.38], [7.109, 4.35, 1.96], [2.147, 4.026, 9.877], [4.753, 5.708, 6.597], [10.179, 10.523, 9.059], [0.344, 2.645, 5.611], [4.121, 9.253, 7.536], [8.495, 0.942, 5.616], [6.047, 7.797, 3.101]], "Sn": [[7.741, 8.568, 2.453], [8.818, 1.362, 1.792], [5.862, 4.653, 0.213], [4.302, 10.688, 5.772], [6.882, 1.767, 6.419], [0.691, 10.61, 10.504], [8.501, 10.385, 10.202], [3.11, 2.209, 10.317], [0.324, 3.318, 10.69], [6.06, 1.515, 9.961], [9.496, 6.479, 4.168], [8.435, 3.965, 8.495], [3.183, 3.575, 2.438], [2.09, 6.407, 3.827], [3.095, 5.775, 10.241], [0.124, 9.575, 7.448], [0.011, 7.06, 10.323], [0.865, 8.965, 2.305], [6.048, 9.19, 8.165], [8.759, 7.357, 7.374], [1.365, 0.813, 4.687], [4.431, 3.981, 7.596], [9.412, 2.887, 4.87], [9.354, 10.285, 4.751]], "Zr": [[8.835, 5.119, 1.006], [5.588, 6.92, 5.434]]}}, "structure_relaxed_by_dft": {"cubic_cell_side_angstrom": 10.948, "positions_angstrom": {"Ge": [[5.729, 1.876, 3.272], [1.755, 3.729, 5.643], [4.368, 8.425, 3.172], [2.65, 8.367, 7.95], [7.319, 7.481, 10.265], [6.747, 4.383, 3.657], [3.464, 0.095, 1.794]], "O": [[9.368, 4.534, 3.636], [0.291, 7.306, 3.463], [10.595, 7.656, 8.435], [0.005, 0.041, 5.98], [5.624, 0.818, 4.651], [6.761, 6.38, 0.589], [9.725, 3.077, 1.066], [7.304, 2.813, 4.244], [1.656, 9.564, 8.957], [8.797, 6.794, 2.265], [8.609, 8.357, 4.284], [9.341, 9.145, 6.559], [8.361, 10.444, 2.876], [5.716, 7.78, 9.538], [10.823, 5.242, 0.313], [0.148, 10.159, 3.651], [1.635, 8.559, 6.531], [2.571, 3.565, 7.147], [6.821, 1.517, 1.995], [5.106, 2.798, 0.203], [9.993, 1.584, 3.47], [4.554, 8.916, 4.905], [10.259, 3.567, 9.006], [7.106, 2.339, 8.414], [3.894, 0.484, 0.037], [6.494, 10.577, 9.539], [2.648, 0.608, 6.22], [5.954, 10.899, 6.955], [4.047, 5.093, 1.033], [8.974, 6.685, 10.51], [4.666, 9.767, 2.048], [8.406, 3.376, 6.533], [1.836, 10.38, 1.186], [7.678, 4.137, 10.416], [4.389, 2.122, 8.748], [6.793, 8.009, 6.685], [7.058, 5.765, 4.626], [2.839, 6.754, 8.486], [7.935, 1.251, 10.772], [1.196, 1.51, 9.901], [7.807, 5.844, 8.265], [1.892, 7.101, 0.047], [7.695, 8.928, 0.485], [4.144, 1.692, 2.396], [8.068, 8.658, 8.941], [5.077, 3.666, 3.455], [2.018, 2.621, 1.092], [4.066, 6.63, 4.0], [5.422, 3.029, 6.214], [2.612, 8.103, 2.734], [2.426, 2.764, 4.252], [9.661, 6.197, 6.066], [9.979, 0.104, 0.65], [10.862, 8.726, 0.498], [1.444, 5.424, 5.411], [1.84, 4.971, 2.578], [2.75, 10.851, 3.538], [4.788, 4.945, 9.374], [7.097, 4.344, 1.957], [2.154, 4.034, 9.876], [4.75, 5.699, 6.605], [10.166, 10.527, 9.041], [0.33, 2.658, 5.632], [4.12, 9.239, 7.522], [8.488, 0.929, 5.604], [6.042, 7.786, 3.091]], "Sn": [[7.729, 8.564, 2.455], [8.827, 1.352, 1.794], [5.856, 4.646, 0.222], [4.295, 10.686, 5.762], [6.88, 1.761, 6.409], [0.697, 10.602, 10.484], [8.499, 10.367, 10.194], [3.108, 2.21, 10.299], [0.336, 3.316, 10.694], [6.064, 1.516, 9.968], [9.474, 6.475, 4.169], [8.428, 3.953, 8.491], [3.18, 3.572, 2.446], [2.078, 6.41, 3.835], [3.109, 5.781, 10.234], [0.13, 9.574, 7.434], [0.018, 7.042, 10.305], [0.846, 8.949, 2.289], [6.042, 9.192, 8.158], [8.756, 7.355, 7.367], [1.361, 0.833, 4.68], [4.44, 3.968, 7.594], [9.405, 2.887, 4.867], [9.349, 10.265, 4.749]], "Zr": [[8.826, 5.112, 1.008], [5.58, 6.92, 5.435]]}}, "run_times": ["r²SCAN response to a field in our DFT code, 4 runs (99 to 102 atoms): 28 to 32 s each on one H100."]}